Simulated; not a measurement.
{"formula": "BiScTaO6", "space_group": "P4_2nm", "property": "optical response and colour of a metal", "method": {"name": "r²SCAN", "program": "dft", "known_error": "In our tests on 21 metals, its reflectance near 633 nm missed the measured one by 4 percentage points in the median, but by 19 to 28 in copper, TiN and AuAl₂, and in an earlier test by 38 in VN."}, "notes": ["The spectrum is that of independent particles, without local fields or spin–orbit coupling. The free electrons' damping isn't calculated, but taken as 0.1 eV. The transitions between bands are smeared by 0.1 eV, and their lifetimes, which would smooth peaks and dips, are left out.", "A reflectance is a flat surface's at normal incidence, and the colour is that of its mirror reflection in daylight. They and ε are means over polarisations. The film is free-standing and has that mean ε, and the sunlight is AM1.5G. The sphere is far smaller than the wavelength, and a value for a range is a mean over photon energy. The dip is the lowest clear local minimum from 390 to 750 nm, and its place is only rough.", "The lowest plasmon is taken as the first energy at which ε₁ rises through zero with an ε₂ under 2, or under 5 if that zero is sharp. The strongest peak of energy loss can lie far higher."], "caution": "The crystal's structure or ground state is in some doubt; see the notes after the results.", "structure": {"cell": {"a": 4.866, "c": 9.818}, "sites": [["Bi", "2a", 0, 0, 0], ["Sc", "2a", 0, 0, 0.3296], ["Ta", "2a", 0, 0, 0.6664], ["O", "4c", 0.1807, 0.1807, 0.5032], ["O", "4c", 0.1961, 0.1961, 0.811], ["O", "4c", 0.2093, 0.2093, 0.1703]], "relaxed_in": "r²SCAN", "starting_structure": "a calculated one from the Alexandria database"}, "values": {"unscreened_plasma_energy_of_free_electrons_eV": 2.03, "least_unscreened_plasma_energy_over_polarisations_eV": 1.07, "polarisation_of_plasmon_and_onset": "across c", "lowest_plasmon_eV": 1.11, "interband_onset_eV": null, "width_of_clear_window_above_plasmon_eV": 0.49, "reflectance_percent": {"450 nm": 14, "550 nm": 19, "633 nm": 22, "650 nm": 22}, "permittivity_at_633_nm": {"ε1": 6.2, "ε2": 3.1}, "dip_in_reflectance": {"wavelength_nm": 460, "reflectance_percent": 14}, "interband_ε2": {"0.5 eV": 9.7, "0.75 eV": 2.4, "1 eV": 0.02, "1.25 eV": 0.09, "1.5 eV": 0.42, "2 eV": 3.4, "3 eV": 1.8, "5 eV": 2.6}, "colour_CIELAB": {"L*": 52, "a*": 5, "b*": 12, "C*": 13}, "sunlight_absorbed_by_an_opaque_piece_percent": 76, "daylight_through_a_10_nm_film_percent": 69, "width_of_hyperbolic_range_eV": 0.25, "absorption_of_a_small_sphere_in_water_um2_per_um3": {"400 to 700 nm": 9.5, "700 to 1350 nm": 6.7}, "mean_interband_ε2_from_800_to_2500_nm": 1.7}, "ground_state": {"method": "r²SCAN", "program": "dft", "energy_above_hull_meV_per_atom": 89, "magnetic_order": "none"}, "notes_on_the_results": {"notes": ["The free electrons' plasma energy is 2.03 eV (2.4 across c and 1.1 along c). The plasmon is given for light polarised across c, where the crystal conducts best. With the transitions between bands, the lowest plasmon lies at 1.11 eV, where that polarisation's ε₁ rises through zero and ε₂, with the free electrons' part, is 0.48. By axis, the lowest plasmons are: 1.11 eV across c and 0.80 eV (a zero at 0.23 eV is too damped) along c.", "Up to 8 eV, the mean ε₂ of the transitions between bands has local peaks of 4.0 at 2.1 eV, 3.0 at 4.0 eV and 7.1 at 6.4 eV. For light polarised across c, the ε₂ of the transitions between bands is already over 1 at 0.3 eV, the lowest energy that is looked at, so no onset is given. But it falls under 1 higher up. Counting only energies below 5 eV, it stays there longest from 0.85 eV, and that stretch ends at 1.59 eV. It stays under 1 from the plasmon up to 1.59 eV, which is a clear window of 0.49 eV.", "At 633 nm, depending on the polarisation, it reflects 21% across c and 24% along c, a contrast of 3 points.", "Between 0.5 and 5 eV, a small sphere of it in water absorbs with its most prominent peak at 0.93 eV, where its cross-section for each volume is 80 μm² per μm³ and ε is −3.5 + 0.83i for the polarisation that absorbs most. The sphere's plasmon needs ε₁ near −3.5 and a small ε₂.", "From 0.82 eV to 1.07 eV the crystal is hyperbolic: ε₁ is negative for one polarisation and positive for another, and in both larger in size than ε₂. The loss matters least at 0.92 eV, where ε is −3.7 + 0.88i across c and 2.5 + 0.16i along c. Its lower end is set by the positive ε₁, and just beyond it ε is 0.37 + 0.51i along c. Its upper end is set by the negative ε₁, and just beyond it ε is −0.37 + 0.50i across c.", "The remaining notes are on the crystal's structure and ground state.", "By the formula's charges, its Bi has a partly filled s shell, so in the real crystal those ions may split into two valences and open a gap. In our tests BaBiO₃, SrBiO₃ and BiO₂ were metals with one Bi site, but had gaps in lower forms with two."]}, "run_times": {"this_property": ["r²SCAN single point with independent-particle optics (18 atoms, 294 k-points, 147-point k-mesh for the optics, 170 bands, k·p interpolation between the k-points): 93 s on 4 vCPUs (AMD EPYC)."]}}